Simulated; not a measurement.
{"formula": "AlPS4", "space_group": "I-4", "property": "relaxed structure and formation energy", "method": {"name": "r²SCAN", "program": "dft", "known_error": "On compounds other than oxides and halides in our tests, it missed measured formation enthalpies by 0.06 eV per atom and volumes by 1.6% on average. Its competing phases and elements may have used any of our builds. Put on one zero, their energies agreed within 0.13 meV per atom in nine of ten, but about one magnetic run in fifty ended in another state."}, "notes": ["A learned potential took the relaxation's first steps, and DFT finished it. No distortion of lower symmetry was looked for, except any that an order of spins or orbitals brings, so the crystal may be unstable against one.", "The hull is built from a list of measured and predicted phases of these elements, in the same method. Most of those were relaxed by a learned potential and then loosely by DFT, which in a few left the potential's cell as it was.", "The formation energy is relative to fcc Al, black P (measured enthalpies usually start from red P or else from white P, which lies higher) and orthorhombic S₈.", "The gap in r²SCAN is typically 20 to 30% too narrow, by our tests."], "structure": {"cell": {"a": 5.605, "c": 8.714}, "sites": [["Al", "2a", 0, 0, 0], ["P", "2c", 0, 0.5, 0.25], ["S", "8g", 0.221, 0.2802, 0.374]], "relaxed_in": "r²SCAN", "before_relaxation": {"source": "a calculated one from the Open Quantum Materials Database", "space_group": "I-4", "cell": {"a": 5.602, "c": 8.781}, "sites": [["Al", "2a", 0, 0, 0], ["P", "2c", 0, 0.5, 0.25], ["S", "8g", 0.2214, 0.2785, 0.3736]]}}, "values": {"formation_energy_eV_per_atom": -0.684, "energy_above_hull_meV_per_atom": 15, "cohesive_energy_eV_per_atom": 3.82, "band_gap_eV": 2.76, "gap_is_direct": false, "least_direct_gap_eV": 3.0, "density_g_per_cm3": 2.26, "volume_Å3_per_atom": 22.81, "magnetic_order": "none", "dimensions_of_bonding": 3, "is_polar": false, "nearest_neighbours_Å": {"P–S": 2.05, "Al–S": 2.27}, "neighbours": {"Al": "4 S at 2.27 Å [AlS₄ tetrahedron, angles 103 to 122°]", "P": "4 S at 2.05 Å", "S": "1 P at 2.05 Å and 1 Al at 2.27 Å (P–S–Al 110°)"}, "lowest_mixture_of_other_formulas": [{"formula": "Al2P4S13", "space_group": "P-1", "share_of_atoms": 0.792, "formation_energy_eV_per_atom": -0.52, "structure_is_by_analogy": true}, {"formula": "Al2S3", "space_group": "I4_1/amd", "share_of_atoms": 0.208, "formation_energy_eV_per_atom": -1.244, "structure_is_from": "the Materials Project"}], "energy_above_that_mixture_meV_per_atom": -13}, "measured": ["Measured on AlPS4 (P222): volume 23.99 Å³/atom (diffraction)."], "notes_on_the_results": {"notes": ["Through its 4 S, Al shares corners with 4 P. Through its 4 S, P shares corners with 4 Al.", "The crystal lies 15 meV per atom above another structure of this formula, one from the Materials Project in space group P-42c. That structure has a formation energy of −0.699 eV per atom and 25.6 Å³ per atom, and is listed with 12 atoms in its primitive cell. On its own mesh of k-points, that structure's gap is 3.2 eV in r²SCAN. The Materials Project or the COD lists a sample in that space group.", "The relaxed crystal is itself among the listed phases, one built by analogy with a form of InPS₄.", "No moments survive from a start with parallel spins.", "The band gap is indirect, from the zone-boundary point k = (0.5, 0.5, 0) to the zone-boundary point k = (0, 0, 1). The least direct gap lies at the zone-boundary point k = (0, 0, 1). Here k is in the reciprocal axes of the conventional cell."]}, "run_times": {"relaxation_and_ground_state": ["The learned potential PET-MAD, first guess at the structure, which DFT may not use (6 atoms): 10 s on 4 vCPUs (AMD EPYC).", "r²SCAN single point, 2 runs (6 atoms): 7 s (300 k-points) and 12 s (4×4×4 k-mesh, spin-polarised) on 4 vCPUs (Intel Xeon).", "r²SCAN relaxation (6 atoms, 4×4×4 k-mesh, 5 steps): 11 s on 4 vCPUs (Intel Xeon).", "r²SCAN single point with band energies, 2 runs (6 atoms, 4×4×4 k-mesh): 5 s (bands at 18 k-points) and 12 s (bands at 81 k-points) on 4 vCPUs (Intel Xeon).", "Together these used 3.8 vCPU-minutes."]}}